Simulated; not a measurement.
{"material": "amorphous Hf₂Ta₂O₉ on Si", "family": "amorphous insulators on silicon, germanium and other cubic channels", "design": {"channel": "Si", "host": "Ta", "guest": "Hf", "share": 0.5, "nitrogen": 0}, "what": "one periodic stack of amorphous Hf₂Ta₂O₉ and Si(001), with two interfaces", "formula": "Hf16Ta16O88Si88", "method": "A stack is periodic, with two abrupt interfaces on Si(001), and has no native oxide, interlayer, hydrogen or fixed charge. The insulator has just enough extra anions to take the electrons of the faces' cut bonds. The insulator was melted and quenched between the faces by the learned potential PET-MAD, with every mass set to 25 u, under restraints that keep the channel whole, its back bonds free of anions, the anions apart and the film unpolarised. Then r²SCAN relaxed it for up to about eight steps at one k-point, with the channel's inner planes held, and lined up the two sides by the potentials at their atoms. The insulator's edges are medians over 6 cells of the glass alone, which PET-MAD quenched and r²SCAN relaxed. They are from PBE0 with 1/ε∞ of exact exchange, in one snapshot of PET-MAD's zero-point and 300 K vibrations. The channel's edges are HSE06's at r²SCAN's lattice, with the valence edge raised as spin–orbit coupling raises r²SCAN's. The code is our DFT code, but for the channel's lattice and spin–orbit shift and the glass's ε∞, which are VASP's.", "check_against_measurements": {"summary": "This method failed its check, against internal photoemission from one group on 12 channels and photoemission from seven groups on silicon. Between channels, a change in the insulator's conduction edge over the channel's valence edge was 0.68 eV off (root mean square), where 0.5 was allowed and predicting no change gives 0.70. A change of insulator was 0.69 eV off for electrons, against 0.64, and 0.87 for holes, against 0.92. Without silica, both were about twice as far off as predicting no change. Against internal photoemission, the conduction edges of insulators other than silica lay 0.5 eV too low on silicon, on average, and 0.5 eV too high on germanium. Barriers for holes were 0.7 eV too high on average, and Al₂O₃'s and HfO₂'s on silicon 0.9 to 2.3 eV too high. Nine of the alloy channels weren't compared, SiGe among them. The channel's gap, which the barrier for electrons subtracts, is unchecked, as are the density, the permittivity and the bonds.", "properties": {}}, "caveats": ["The potential feels no long-range field, and it sets where the ions near the interface end up, and so the interface's dipole. Melting eight pairs again in r²SCAN moved their mean barriers by up to 0.7 eV, and the standard errors leave that out.", "A stack has a gap if r²SCAN gives it over 0.3 eV at its one k-point. The others are averaged in, and the mean is unsound if they are the majority.", "By our own rule, a cell is partly crystallised if its cations' strongest Bragg peak is over half a perfect crystal's. Glassy ones have 0.15 to 0.4 of it, and some lie between.", "The hybrid's gaps of these glasses can miss those of real films by about 2 eV either way. Silica's is 9.9 eV against a measured 8.9 (Afanas'ev and Stesmans, 2000)."], "against_photoemission": "This very pair wasn't compared. In the check's Al₂Hf₂O₇ on Si, the insulator's conduction edge over the channel's valence edge is 0.76 eV below one group's measured value, and the barrier for holes is 1.77 eV above one group's measured value. In the check's HfO₂ on Si, the insulator's conduction edge over the channel's valence edge is 0.65 eV below the median of 3 series of measurements (whose values span 0.1 eV), and the barrier for holes is 1.12 eV above the median of 6 series of measurements (whose values span 0.6 eV). In the check's Hf₀.₇Si₀.₃O₂ on Si, the insulator's conduction edge over the channel's valence edge is 0.37 eV below the median of 2 series of measurements (whose values span 0.5 eV), and the barrier for holes is 1.20 eV above the median of 2 series of measurements (whose values span 0.6 eV). In the check's Hf₀.₉Si₀.₁O₂ on Si, the insulator's conduction edge over the channel's valence edge is 0.25 eV below one group's measured value, and the barrier for holes is 0.63 eV above one group's measured value. In the check's Ta₂O₅ on Si, the barrier for holes is 0.53 eV above one group's measured value. This design may miss by another amount.", "this_stack": {"electron_barrier_ev": 0.834, "hole_barrier_ev": 3.927, "r2scan_gap_at_one_k_point_ev": 1.124}, "mean_of_all_stacks": {"electron_barrier_ev": 1.043, "hole_barrier_ev": 3.718, "percent_with_a_gap": 100.0}, "partly_crystallised": false, "strongest_bragg_peak_of_the_cations": 0.369, "mean_atom_of_the_channel_faces": {"bonds_to_insulator_anions": 2.0, "bonds_to_insulator_cations": 0.0, "bonds_along_the_face": 0.0, "share_with_under_four_bonds": 0.0}, "largest_force_left_ev_angstrom": 0.073, "quench_ps": 13.8, "structure_from_learned_potential": {"lattice_angstrom": [[10.88, 0.0, 0.0], [0.0, 10.88, 0.0], [0.0, 0.0, 30.17]], "sites_fractional": [["Si", 0.0101, 0.0233, 0.46], ["Si", 0.2233, 0.2327, 0.4534], ["Si", 0.0344, 0.5255, 0.4496], ["Si", 0.2337, 0.7444, 0.454], ["Si", 0.5388, 0.0175, 0.4493], ["Si", 0.7347, 0.2389, 0.4486], ["Si", 0.5196, 0.5212, 0.4531], ["Si", 0.7304, 0.7225, 0.4498], ["Si", 0.1317, 0.3771, 0.4043], ["Si", 0.3744, 0.1215, 0.4115], ["Si", 0.119, 0.8821, 0.4104], ["Si", 0.375, 0.6306, 0.4089], ["Si", 0.6237, 0.3808, 0.4062], ["Si", 0.8788, 0.1255, 0.4077], ["Si", 0.6324, 0.8708, 0.4041], ["Si", 0.8779, 0.6207, 0.4066], ["Si", 0.0007, 0.2517, 0.3613], ["Si", 0.2492, 0.0, 0.3634], ["Si", 0.9997, 0.7537, 0.3626], ["Si", 0.2563, 0.5037, 0.3609], ["Si", 0.4965, 0.2498, 0.3631], ["Si", 0.7553, 0.0014, 0.3608], ["Si", 0.4987, 0.7507, 0.3611], ["Si", 0.752, 0.4993, 0.3606], ["Si", 0.125, 0.125, 0.3155], ["Si", 0.375, 0.375, 0.3155], ["Si", 0.125, 0.625, 0.3155], ["Si", 0.375, 0.875, 0.3155], ["Si", 0.625, 0.125, 0.3155], ["Si", 0.875, 0.375, 0.3155], ["Si", 0.625, 0.625, 0.3155], ["Si", 0.875, 0.875, 0.3155], ["Si", 0.0, 0.0, 0.2705], ["Si", 0.25, 0.25, 0.2705], ["Si", 0.0, 0.5, 0.2705], ["Si", 0.25, 0.75, 0.2705], ["Si", 0.5, 0.0, 0.2705], ["Si", 0.75, 0.25, 0.2705], ["Si", 0.5, 0.5, 0.2705], ["Si", 0.75, 0.75, 0.2705], ["Si", 0.125, 0.375, 0.2254], ["Si", 0.375, 0.125, 0.2254], ["Si", 0.125, 0.875, 0.2254], ["Si", 0.375, 0.625, 0.2254], ["Si", 0.625, 0.375, 0.2254], ["Si", 0.875, 0.125, 0.2254], ["Si", 0.625, 0.875, 0.2254], ["Si", 0.875, 0.625, 0.2254], ["Si", 0.0, 0.25, 0.1803], ["Si", 0.25, 0.0, 0.1803], ["Si", 0.0, 0.75, 0.1803], ["Si", 0.25, 0.5, 0.1803], ["Si", 0.5, 0.25, 0.1803], ["Si", 0.75, 0.0, 0.1803], ["Si", 0.5, 0.75, 0.1803], ["Si", 0.75, 0.5, 0.1803], ["Si", 0.125, 0.125, 0.1352], ["Si", 0.375, 0.375, 0.1352], ["Si", 0.125, 0.625, 0.1352], ["Si", 0.375, 0.875, 0.1352], ["Si", 0.625, 0.125, 0.1352], ["Si", 0.875, 0.375, 0.1352], ["Si", 0.625, 0.625, 0.1352], ["Si", 0.875, 0.875, 0.1352], ["Si", 0.9984, 0.0002, 0.0889], ["Si", 0.2471, 0.2506, 0.089], ["Si", 0.0008, 0.4952, 0.0905], ["Si", 0.2473, 0.7513, 0.09], ["Si", 0.5007, 0.9971, 0.0919], ["Si", 0.7442, 0.2546, 0.0904], ["Si", 0.4974, 0.5017, 0.0881], ["Si", 0.7483, 0.7489, 0.0892], ["Si", 0.119, 0.3704, 0.0421], ["Si", 0.3728, 0.1174, 0.0481], ["Si", 0.1184, 0.8701, 0.0434], ["Si", 0.3688, 0.6267, 0.0434], ["Si", 0.6176, 0.3728, 0.0423], ["Si", 0.8669, 0.1267, 0.0464], ["Si", 0.6152, 0.869, 0.0448], ["Si", 0.8677, 0.6121, 0.0467], ["Si", 0.967, 0.2643, 0.9983], ["Si", 0.2695, 0.9766, 0.0023], ["Si", 0.0068, 0.7174, 0.0028], ["Si", 0.2208, 0.5229, 0.9996], ["Si", 0.5065, 0.2224, 0.0008], ["Si", 0.715, 0.0237, 0.0053], ["Si", 0.4724, 0.7679, 0.9961], ["Si", 0.7639, 0.475, 0.997], ["O", 0.6577, 0.8905, 0.777], ["Ta", 0.808, 0.239, 0.5582], ["Ta", 0.2893, 0.1272, 0.7171], ["O", 0.0395, 0.4356, 0.785], ["Ta", 0.5845, 0.989, 0.5587], ["O", 0.4974, 0.6849, 0.6697], ["O", 0.0805, 0.1963, 0.6352], ["O", 0.9044, 0.3202, 0.8428], ["O", 0.74, 0.0566, 0.7091], ["O", 0.7189, 0.8202, 0.6711], ["O", 0.9858, 0.2237, 0.5491], ["Ta", 0.353, 0.6374, 0.6426], ["O", 0.7569, 0.7515, 0.8845], ["O", 0.4894, 0.4563, 0.8909], ["O", 0.606, 0.0581, 0.6281], ["Hf", 0.8529, 0.5147, 0.8254], ["Hf", 0.0848, 0.8393, 0.6663], ["O", 0.2166, 0.5297, 0.5441], ["O", 0.1654, 0.9404, 0.6208], ["O", 0.9237, 0.7552, 0.9596], ["O", 0.484, 0.6799, 0.8562], ["O", 0.4695, 0.4628, 0.4991], ["O", 0.6158, 0.1247, 0.9876], ["O", 0.2109, 0.052, 0.9615], ["O", 0.4829, 0.4652, 0.7982], ["Hf", 0.7864, 0.8375, 0.8163], ["O", 0.7851, 0.1219, 0.7895], ["O", 0.0052, 0.1915, 0.9534], ["O", 0.7186, 0.8911, 0.5758], ["O", 0.6139, 0.5332, 0.719], ["O", 0.9894, 0.1881, 0.7419], ["O", 0.8384, 0.5886, 0.687], ["O", 0.2887, 0.8122, 0.4978], ["Ta", 0.6555, 0.372, 0.7304], ["O", 0.0127, 0.9457, 0.9163], ["O", 0.7997, 0.376, 0.5927], ["O", 0.8478, 0.1167, 0.6033], ["O", 0.9939, 0.5288, 0.8685], ["O", 0.6236, 0.6253, 0.465], ["O", 0.9169, 0.6454, 0.5715], ["Hf", 0.1064, 0.3612, 0.538], ["O", 0.7027, 0.5912, 0.6195], ["O", 0.4319, 0.5502, 0.5963], ["Hf", 0.0877, 0.3937, 0.8482], ["Hf", 0.2581, 0.8932, 0.5578], ["O", 0.5291, 0.7119, 0.951], ["O", 0.2938, 0.93, 0.7924], ["O", 0.1718, 0.2759, 0.895], ["O", 0.0092, 0.4216, 0.6738], ["Ta", 0.1082, 0.0999, 0.9121], ["O", 0.0825, 0.7857, 0.5449], ["O", 0.767, 0.9639, 0.9587], ["O", 0.7935, 0.7735, 0.4943], ["Ta", 0.8365, 0.1592, 0.8478], ["O", 0.2713, 0.1742, 0.7789], ["O", 0.1973, 0.9856, 0.7128], ["O", 0.0054, 0.1218, 0.8605], ["Hf", 0.8915, 0.823, 0.5456], ["O", 0.9225, 0.9267, 0.7828], ["O", 0.8112, 0.9771, 0.8661], ["O", 0.7097, 0.5327, 0.9519], ["O", 0.1109, 0.1366, 0.4656], ["Hf", 0.9466, 0.3659, 0.7333], ["O", 0.1289, 0.6371, 0.4637], ["Hf", 0.3829, 0.4225, 0.5548], ["Ta", 0.105, 0.6362, 0.5772], ["O", 0.8684, 0.3715, 0.9843], ["O", 0.046, 0.4594, 0.5945], ["O", 0.6299, 0.1338, 0.4568], ["O", 0.5369, 0.9578, 0.4997], ["O", 0.2542, 0.3047, 0.5008], ["O", 0.2608, 0.5017, 0.6596], ["O", 0.4347, 0.2618, 0.9563], ["Ta", 0.1551, 0.3496, 0.6473], ["O", 0.4843, 0.291, 0.589], ["O", 0.5422, 0.297, 0.6856], ["O", 0.6901, 0.2215, 0.8714], ["O", 0.3049, 0.6712, 0.7794], ["O", 0.2404, 0.3307, 0.5901], ["O", 0.4089, 0.2448, 0.8554], ["Ta", 0.2445, 0.8134, 0.7481], ["O", 0.7867, 0.3194, 0.6968], ["O", 0.9503, 0.9756, 0.5076], ["O", 0.115, 0.6241, 0.9864], ["O", 0.2606, 0.4788, 0.8537], ["Hf", 0.0431, 0.067, 0.5916], ["O", 0.2707, 0.7687, 0.686], ["Ta", 0.857, 0.8718, 0.9195], ["O", 0.3705, 0.8753, 0.9844], ["Hf", 0.8815, 0.5249, 0.6258], ["O", 0.9365, 0.9028, 0.6077], ["O", 0.9453, 0.9615, 0.6868], ["O", 0.427, 0.9473, 0.5788], ["Hf", 0.5689, 0.3393, 0.8428], ["O", 0.6931, 0.4916, 0.8552], ["Hf", 0.3417, 0.3527, 0.911], ["Ta", 0.343, 0.0814, 0.8259], ["O", 0.595, 0.2613, 0.7769], ["O", 0.0547, 0.6737, 0.6385], ["O", 0.6547, 0.1444, 0.5497], ["Hf", 0.7812, 0.9721, 0.6436], ["O", 0.3461, 0.1413, 0.6531], ["O", 0.2159, 0.2842, 0.7018], ["O", 0.2602, 0.7246, 0.5967], ["O", 0.1752, 0.0474, 0.5469], ["Hf", 0.6132, 0.6124, 0.9037], ["Ta", 0.8958, 0.0446, 0.74], ["Ta", 0.5002, 0.1958, 0.6388], ["O", 0.0033, 0.4549, 0.496], ["Hf", 0.6043, 0.0616, 0.7643], ["O", 0.8368, 0.6759, 0.7983], ["Ta", 0.3828, 0.5769, 0.8248], ["Ta", 0.6775, 0.6534, 0.6748], ["O", 0.2761, 0.4721, 0.9539], ["O", 0.7861, 0.2848, 0.4968], ["O", 0.4536, 0.0725, 0.7267], ["O", 0.7949, 0.4195, 0.7702], ["O", 0.2489, 0.045, 0.8753], ["O", 0.5089, 0.045, 0.8208], ["O", 0.0846, 0.7882, 0.738]]}, "structure_after_r2scan": {"lattice_angstrom": [[10.88, 0.0, 0.0], [0.0, 10.88, 0.0], [0.0, 0.0, 30.17]], "sites_fractional": [["Si", 0.017, 0.0261, 0.4595], ["Si", 0.2304, 0.2328, 0.4496], ["Si", 0.0399, 0.5272, 0.4482], ["Si", 0.24, 0.7445, 0.4516], ["Si", 0.5428, 0.0207, 0.4486], ["Si", 0.7383, 0.2409, 0.4469], ["Si", 0.5284, 0.5229, 0.4509], ["Si", 0.7361, 0.7241, 0.4481], ["Si", 0.1343, 0.3779, 0.4031], ["Si", 0.3791, 0.1205, 0.41], ["Si", 0.1227, 0.8831, 0.4103], ["Si", 0.3796, 0.6294, 0.4083], ["Si", 0.6282, 0.3817, 0.4046], ["Si", 0.8814, 0.1248, 0.4079], ["Si", 0.6349, 0.8723, 0.4042], ["Si", 0.8817, 0.6206, 0.406], ["Si", 0.0016, 0.2519, 0.3609], ["Si", 0.2504, 0.0009, 0.3625], ["Si", 0.0018, 0.755, 0.3621], ["Si", 0.2584, 0.5051, 0.3601], ["Si", 0.4991, 0.2509, 0.3621], ["Si", 0.7565, 0.0025, 0.3605], ["Si", 0.5008, 0.7519, 0.3608], ["Si", 0.7547, 0.5014, 0.3596], ["Si", 0.125, 0.125, 0.3155], ["Si", 0.375, 0.375, 0.3155], ["Si", 0.125, 0.625, 0.3155], ["Si", 0.375, 0.875, 0.3155], ["Si", 0.625, 0.125, 0.3155], ["Si", 0.875, 0.375, 0.3155], ["Si", 0.625, 0.625, 0.3155], ["Si", 0.875, 0.875, 0.3155], ["Si", 0.0, 0.0, 0.2705], ["Si", 0.25, 0.25, 0.2705], ["Si", 0.0, 0.5, 0.2705], ["Si", 0.25, 0.75, 0.2705], ["Si", 0.5, 0.0, 0.2705], ["Si", 0.75, 0.25, 0.2705], ["Si", 0.5, 0.5, 0.2705], ["Si", 0.75, 0.75, 0.2705], ["Si", 0.125, 0.375, 0.2254], ["Si", 0.375, 0.125, 0.2254], ["Si", 0.125, 0.875, 0.2254], ["Si", 0.375, 0.625, 0.2254], ["Si", 0.625, 0.375, 0.2254], ["Si", 0.875, 0.125, 0.2254], ["Si", 0.625, 0.875, 0.2254], ["Si", 0.875, 0.625, 0.2254], ["Si", 0.0, 0.25, 0.1803], ["Si", 0.25, 0.0, 0.1803], ["Si", 0.0, 0.75, 0.1803], ["Si", 0.25, 0.5, 0.1803], ["Si", 0.5, 0.25, 0.1803], ["Si", 0.75, 0.0, 0.1803], ["Si", 0.5, 0.75, 0.1803], ["Si", 0.75, 0.5, 0.1803], ["Si", 0.125, 0.125, 0.1352], ["Si", 0.375, 0.375, 0.1352], ["Si", 0.125, 0.625, 0.1352], ["Si", 0.375, 0.875, 0.1352], ["Si", 0.625, 0.125, 0.1352], ["Si", 0.875, 0.375, 0.1352], ["Si", 0.625, 0.625, 0.1352], ["Si", 0.875, 0.875, 0.1352], ["Si", 0.9988, 0.0005, 0.0889], ["Si", 0.2475, 0.2508, 0.0891], ["Si", 0.9998, 0.4968, 0.0904], ["Si", 0.247, 0.7523, 0.0897], ["Si", 0.5006, 0.9976, 0.0914], ["Si", 0.7448, 0.2545, 0.0902], ["Si", 0.498, 0.5017, 0.0882], ["Si", 0.7486, 0.7492, 0.0891], ["Si", 0.1206, 0.3727, 0.0424], ["Si", 0.373, 0.1191, 0.0472], ["Si", 0.119, 0.8726, 0.0423], ["Si", 0.3703, 0.6279, 0.0435], ["Si", 0.619, 0.3743, 0.0417], ["Si", 0.8692, 0.1278, 0.0459], ["Si", 0.6177, 0.8701, 0.0441], ["Si", 0.8682, 0.6151, 0.0456], ["Si", 0.9701, 0.2676, 0.9991], ["Si", 0.2728, 0.9765, 0.0016], ["Si", 0.0083, 0.7198, 0.0018], ["Si", 0.221, 0.5261, 0.0004], ["Si", 0.5087, 0.2235, 0.0008], ["Si", 0.7165, 0.0263, 0.0052], ["Si", 0.4742, 0.7688, 0.9966], ["Si", 0.7672, 0.4754, 0.9969], ["O", 0.65, 0.903, 0.7735], ["Ta", 0.8198, 0.2423, 0.5553], ["Ta", 0.2932, 0.1456, 0.7152], ["O", 0.0928, 0.4078, 0.7824], ["Ta", 0.5934, 0.9953, 0.558], ["O", 0.5096, 0.6706, 0.6693], ["O", 0.0929, 0.1947, 0.6275], ["O", 0.9097, 0.3284, 0.8383], ["O", 0.7485, 0.0549, 0.7064], ["O", 0.7194, 0.8242, 0.6643], ["O", 0.9963, 0.2241, 0.5444], ["Ta", 0.3666, 0.632, 0.6402], ["O", 0.7546, 0.7585, 0.8842], ["O", 0.4981, 0.4598, 0.891], ["O", 0.6123, 0.0652, 0.6269], ["Hf", 0.8541, 0.5218, 0.8218], ["Hf", 0.0926, 0.8392, 0.661], ["O", 0.235, 0.5299, 0.5398], ["O", 0.1749, 0.9396, 0.6163], ["O", 0.9275, 0.7596, 0.9577], ["O", 0.4918, 0.6844, 0.8549], ["O", 0.4842, 0.4586, 0.4969], ["O", 0.6167, 0.1252, 0.9863], ["O", 0.2196, 0.0516, 0.959], ["O", 0.481, 0.4721, 0.7977], ["Hf", 0.7699, 0.8427, 0.8161], ["O", 0.7913, 0.1218, 0.7867], ["O", 0.0156, 0.1971, 0.954], ["O", 0.7287, 0.8957, 0.5728], ["O", 0.6535, 0.5329, 0.7174], ["O", 0.0106, 0.1604, 0.7472], ["O", 0.8634, 0.6123, 0.6805], ["O", 0.2998, 0.8098, 0.4954], ["Ta", 0.7052, 0.3732, 0.7274], ["O", 0.0158, 0.9551, 0.9157], ["O", 0.821, 0.3756, 0.5915], ["O", 0.8595, 0.1127, 0.5985], ["O", 0.0019, 0.5442, 0.8587], ["O", 0.6293, 0.6284, 0.4647], ["O", 0.9332, 0.6433, 0.5681], ["Hf", 0.1202, 0.3583, 0.5331], ["O", 0.7177, 0.5832, 0.6166], ["O", 0.4468, 0.5525, 0.5928], ["Hf", 0.0968, 0.3987, 0.8467], ["Hf", 0.2744, 0.8934, 0.5547], ["O", 0.5312, 0.712, 0.9511], ["O", 0.3121, 0.9488, 0.7853], ["O", 0.1796, 0.2815, 0.8944], ["O", 0.0271, 0.4239, 0.6693], ["Ta", 0.115, 0.1072, 0.912], ["O", 0.0942, 0.7887, 0.5422], ["O", 0.7724, 0.9688, 0.9581], ["O", 0.8038, 0.7764, 0.4921], ["Ta", 0.8413, 0.1653, 0.8451], ["O", 0.2875, 0.1921, 0.7762], ["O", 0.2216, 0.9959, 0.7054], ["O", 0.0066, 0.1316, 0.8611], ["Hf", 0.9003, 0.8213, 0.5437], ["O", 0.9152, 0.9143, 0.7826], ["O", 0.8129, 0.9828, 0.8639], ["O", 0.7152, 0.5337, 0.951], ["O", 0.1157, 0.1415, 0.4645], ["Hf", 0.0015, 0.3429, 0.7302], ["O", 0.1327, 0.6401, 0.463], ["Hf", 0.3988, 0.4216, 0.5521], ["Ta", 0.1232, 0.6369, 0.5714], ["O", 0.8714, 0.3724, 0.9829], ["O", 0.0681, 0.4567, 0.5913], ["O", 0.6322, 0.1382, 0.4571], ["O", 0.5391, 0.9632, 0.4996], ["O", 0.2673, 0.3048, 0.4965], ["O", 0.2825, 0.4909, 0.6572], ["O", 0.4383, 0.2652, 0.9557], ["Ta", 0.1712, 0.3442, 0.6411], ["O", 0.5001, 0.2929, 0.5903], ["O", 0.5958, 0.3103, 0.6787], ["O", 0.696, 0.2298, 0.868], ["O", 0.3125, 0.6869, 0.778], ["O", 0.2558, 0.3286, 0.5837], ["O", 0.4124, 0.2537, 0.8539], ["Ta", 0.2599, 0.8249, 0.7429], ["O", 0.8343, 0.296, 0.6983], ["O", 0.9629, 0.9813, 0.5096], ["O", 0.1155, 0.6257, 0.985], ["O", 0.2665, 0.4917, 0.8554], ["Hf", 0.0524, 0.0627, 0.5841], ["O", 0.2838, 0.7695, 0.6821], ["Ta", 0.8616, 0.8787, 0.9186], ["O", 0.3727, 0.875, 0.9832], ["Hf", 0.9037, 0.5276, 0.623], ["O", 0.9473, 0.898, 0.6064], ["O", 0.9527, 0.9578, 0.6844], ["O", 0.4363, 0.9523, 0.5794], ["Hf", 0.5728, 0.3492, 0.8408], ["O", 0.6978, 0.4943, 0.8525], ["Hf", 0.3477, 0.3613, 0.9117], ["Ta", 0.3511, 0.0958, 0.8236], ["O", 0.6217, 0.2806, 0.7731], ["O", 0.0754, 0.6711, 0.6336], ["O", 0.6652, 0.1485, 0.548], ["Hf", 0.7904, 0.977, 0.6414], ["O", 0.3404, 0.2149, 0.6557], ["O", 0.1803, 0.2841, 0.7045], ["O", 0.2764, 0.7221, 0.5931], ["O", 0.1923, 0.0472, 0.5425], ["Hf", 0.6182, 0.6169, 0.9043], ["Ta", 0.9026, 0.0323, 0.7395], ["Ta", 0.5134, 0.2065, 0.6419], ["O", 0.0128, 0.46, 0.4959], ["Hf", 0.6122, 0.0758, 0.7586], ["O", 0.8152, 0.682, 0.7965], ["Ta", 0.3848, 0.5873, 0.8238], ["Ta", 0.695, 0.654, 0.6704], ["O", 0.2796, 0.4758, 0.9547], ["O", 0.7921, 0.2906, 0.4947], ["O", 0.4701, 0.1071, 0.7142], ["O", 0.8471, 0.4322, 0.7628], ["O", 0.2507, 0.0526, 0.8707], ["O", 0.5186, 0.0678, 0.8153], ["O", 0.0983, 0.8061, 0.7343]]}, "definitions": "The barrier for holes is the channel's valence edge less the insulator's, and that for electrons is the insulator's conduction edge less the channel's. By our own rule, the glass's valence edge passes over one filled level for every 20 anions, which in oxides usually puts it 0.2 to 0.7 eV under the highest, and with nitrogen can put it further. Its conduction edge passes over up to as many empty levels that are spread over fewer than ten atoms.", "run_times": ["r²SCAN and HSE06 on the channel's crystal in our DFT code (8 atoms): 26 s on 16 vCPUs (Intel Xeon).", "melt, quench and vibrations of the glass with PET-MAD, 6 runs (104 atoms): 1,534 to 1,599 s each on 4 vCPUs (AMD EPYC).", "r²SCAN relaxation of the glass in our DFT code, 6 runs (104 atoms): 231 to 659 s each on 16 vCPUs (AMD EPYC, Intel Xeon).", "levels of the glass in our DFT code, once with HSE06 and twice with dielectric-dependent PBE0, 6 runs (104 atoms): 315 to 992 s each on 16 vCPUs (AMD EPYC, Intel Xeon).", "melt and quench of the insulator on the channel with PET-MAD, 10 runs (208 atoms): 1,028 to 1,961 s each on 16 vCPUs (AMD EPYC, Intel Xeon).", "r²SCAN relaxation of the stack in our DFT code, 10 runs (208 atoms): 125 to 600 s each on 16 vCPUs (AMD EPYC, Intel Xeon)."]}